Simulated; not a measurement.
{"formula": "SrGaBi", "space_group": "Pnma", "property": "electric field gradients and quadrupole couplings", "method": {"name": "r²SCAN+rVV10", "program": "dft", "known_error": "In our tests on 74 crystals, 83 quadrupole couplings of various elements lay typically 10% from the measured ones, and within 25% four times in five, though small ones can be far off."}, "notes": ["The gradients are for atoms at rest. Vzz is the tensor's principal value of largest size. A coupling is the size of eQVzz/h, for the isotope's tabulated quadrupole moment Q (Stone, IAEA, INDC(NDS)-0833, 2021, and for Bi arXiv:2503.19488). The gradients are calculated with harder PAW data than usual, which can change the gradients at elements other than Bi by about a tenth.", "Spin–orbit coupling is left out, which can move the gradients at and beside Bi. In our tests it moved some heavy elements' by next to nothing, and Bi's in Bi₂Se₃ by over half."], "caution": "Some of these results are doubtful; see the notes after them.", "values": {"sites": {"Sr": {"Vzz_1e21_V_per_m2": 3.69, "asymmetry": 0.31, "isotope": "87Sr", "quadrupole_coupling_size_MHz": 27.2, "highest_NQR_line_MHz": 4.5}, "Ga": {"Vzz_1e21_V_per_m2": 6.17, "asymmetry": 0.66, "isotope": "69Ga", "quadrupole_coupling_size_MHz": 25.5, "highest_NQR_line_MHz": 13.6}, "Bi": {"Vzz_1e21_V_per_m2": 65.3, "asymmetry": 0.31, "Vzz_axis": "at 15° to its shortest bond (to Ga)", "isotope": "209Bi", "quadrupole_coupling_size_MHz": 666, "highest_NQR_line_MHz": 110}}}, "structure": {"cell": {"a": 8.435, "b": 4.854, "c": 9.289}, "sites": [["Sr", "4c", 0.1078, 0.25, 0.1784], ["Ga", "4c", 0.4972, 0.25, 0.9408], ["Bi", "4c", 0.1719, 0.25, 0.8246]], "relaxed_in": "r²SCAN+rVV10", "starting_structure": "a guess, made by putting other elements into a known structure and scaling its cell"}, "ground_state": {"method": "r²SCAN+rVV10", "program": "dft", "energy_above_hull_meV_per_atom": 71, "magnetic_order": "none"}, "notes_on_the_results": {"notes": ["By Löwdin's projections, Bi's p orbital along the axis of Vzz holds 1.00 electrons, and the two across it 1.35 each on average. These counts move charge from anions to cations, so they compare only between sites with like neighbours, and to about 0.03 electron. In our tests such counts followed large changes of a gradient, but not always those of about 10%.", "At Sr and Ga, a coarser mesh of k-points may change the gradient by up to a quarter, or by 0.04 × 10²¹ V/m² where it is small."]}, "run_times": {"this_property": ["r²SCAN+rVV10 single point with electric field gradients, 2 runs (12 atoms, 800 eV cutoff): 43 s (250 k-points) and 61 s (500 k-points) on 16 vCPUs (AMD EPYC).", "r²SCAN+rVV10 single point (12 atoms, 250 k-points): 16 s on 16 vCPUs (AMD EPYC).", "Together these used 32 vCPU-minutes."]}}